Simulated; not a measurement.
{"formula": "Ba2In3GaAl4", "space_group": "P-4m2", "property": "relaxed structure and formation energy", "method": {"name": "r²SCAN", "program": "dft", "known_error": "On alloys and other crystals with few anions or none in our tests, it missed measured formation enthalpies by 0.05 eV per atom and volumes by 1.5% on average. Its competing phases and elements may have used any of our builds. Put on one zero, their energies agreed within 0.13 meV per atom in nine of ten, but about one magnetic run in fifty ended in another state."}, "notes": ["A learned potential took the relaxation's first steps, and DFT finished it. No distortion of lower symmetry was looked for, except any that an order of spins or orbitals brings, so the crystal may be unstable against one.", "The hull is built from a list of measured and predicted phases of these elements, in the same method. Most of those were relaxed by a learned potential and then loosely by DFT, which in a few left the potential's cell as it was.", "The states at the Fermi level are averaged over about 0.1 eV.", "A label such as In1 counts that element's sites, in the structure's order.", "Our list of phases has no other structure of this formula, so none was compared."], "values": {"formation_energy_eV_per_atom": -0.372, "energy_above_hull_meV_per_atom": 37, "cohesive_energy_eV_per_atom": 3.22, "band_gap_eV": 0.0, "states_at_fermi_level_per_eV_per_atom": 0.22, "unenhanced_sommerfeld_coefficient_mJ_per_K2_per_mol_of_atoms": 0.52, "density_g_per_cm3": 5.13, "volume_Å3_per_atom": 25.81, "magnetic_order": "none", "dimensions_of_bonding": 3, "is_polar": false, "nearest_neighbours_Å": {"In–Al": 2.76, "Ga–Al": 2.77, "Ba–In": 3.62}, "neighbours": {"Ba": "6 In (4 at 3.62 and 2 at 3.69 Å), 8 Al (4 at 3.62 and 4 at 3.77 Å) and 2 Ga at 3.69 Å", "In1": "4 Al at 2.77 Å, 4 Ga at 3.35 Å and 4 Ba at 3.69 Å [distorted cuboctahedron]", "In2": "5 Al (1 at 2.76 and 4 at 2.83 Å) and 4 Ba at 3.62 Å", "Ga": "4 Al at 2.77 Å, 4 In at 3.35 Å and 4 Ba at 3.69 Å [distorted cuboctahedron]", "Al1 and Al2": "4 In at 2.83 Å, 4 Al at 3.35 Å and 4 Ba at 3.77 Å [distorted cuboctahedron]", "Al3": "3 In (1 at 2.76 and 2 at 2.77 Å), 2 Ga at 2.77 Å and 4 Ba at 3.62 Å"}, "lowest_mixture_of_other_formulas": [{"formula": "BaGaAl3", "space_group": "I4mm", "share_of_atoms": 0.5, "formation_energy_eV_per_atom": -0.362, "structure_is_from": "Alexandria"}, {"formula": "BaIn4", "space_group": "I4/mmm", "share_of_atoms": 0.375, "formation_energy_eV_per_atom": -0.513, "structure_is_from": "the Materials Project"}, {"formula": "BaAl4", "space_group": "I4/mmm", "share_of_atoms": 0.125, "formation_energy_eV_per_atom": -0.28, "structure_is_from": "the Materials Project"}], "energy_above_that_mixture_meV_per_atom": 37}, "structure": {"cell": {"a": 4.736, "c": 11.507}, "sites": [["Ba", "2g", 0, 0.5, 0.2456], ["In", "1a", 0, 0, 0], ["In", "2g", 0, 0.5, 0.6349], ["Ga", "1b", 0.5, 0.5, 0], ["Al", "1c", 0.5, 0.5, 0.5], ["Al", "1d", 0, 0, 0.5], ["Al", "2g", 0, 0.5, 0.8747]], "relaxed_in": "r²SCAN", "before_relaxation": {"source": "a calculated one from the Alexandria database", "space_group": "P-4m2", "cell": {"a": 4.748, "c": 11.647}, "sites": [["Ba", "2g", 0, 0.5, 0.2456], ["In", "1a", 0, 0, 0], ["In", "2g", 0, 0.5, 0.6348], ["Ga", "1b", 0.5, 0.5, 0], ["Al", "1c", 0.5, 0.5, 0.5], ["Al", "1d", 0, 0, 0.5], ["Al", "2g", 0, 0.5, 0.8742]]}}, "notes_on_the_results": {"notes": ["The formation energy is relative to bcc Ba, tetragonal In, α-Ga and fcc Al.", "No moments survive from a start with parallel spins.", "Its electrons could fill whole bands, but these overlap the next by at least 0.78 eV."]}, "run_times": {"relaxation_and_ground_state": ["The learned potential PET-MAD, first guess at the structure, which DFT may not use (10 atoms): 11 s on 4 vCPUs (AMD EPYC).", "r²SCAN single point, 4 runs (10 atoms): from 13 s (128 k-points, light settings) to 23 s (384 k-points) on 4 vCPUs (AMD EPYC), summing to 68 s.", "r²SCAN relaxation, 2 runs (10 atoms): 11 s (144 k-points, 5 steps) and 13 s (384 k-points, 4 steps) on 16 vCPUs (AMD EPYC).", "r²SCAN single point with band energies, 3 runs (10 atoms, 196 k-points): from 11 s (bands at 101 k-points) to 18 s (bands at 288 k-points) on 16 vCPUs (AMD EPYC), summing to 41 s.", "r²SCAN single point with band energies (10 atoms, 196 k-points, bands at 32 k-points): 23 s on 4 vCPUs (AMD EPYC).", "Together these used 24 vCPU-minutes."]}}